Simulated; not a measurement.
{"formula": "CoMn2S4", "space_group": "C2/m", "property": "orbital make-up of the electronic states", "method": {"name": "r²SCAN, with Löwdin's projections of the states", "program": "our DFT code", "known_error": "In our tests on 61 crystals, our DFT code and VASP agreed within 0.05 eV on a centre and 1 point on a share nine times in ten, but another choice of orbitals often changes a share by 10 to 60% of itself, and typically moves a centre by 0.1 eV, or by 0.3 for an early metal's d and 0.7 for a metal's p."}, "notes": ["Our DFT code projects the states on free atoms' orbitals, made orthogonal by Löwdin's method, and our own script averages over energy, so counts and shares are approximate.", "A shell's centre is the mean energy of the middle 80% of its filled states, over all its element's atoms, and its marks are the means around their 10% and 90% points. Its count includes its share of the bonds, so a formally empty shell has one too.", "Energies are from the Fermi level, and states are counted down to −12 eV, or −17 for S 3p. A shell may have gaps between its marks, so its centre is a mean and needn't be a level. Weight in a distant band can pull a mark far out, and the centre too.", "Densities of states are of both spins, and are converged to about 5%, except beside narrow peaks and in dips. Those at the Fermi level are averaged over about 0.1 eV, so beside a steep edge they take in its tail.", "The rest of the states lies in shells that aren't named, such as most elements' outer s, or in no orbital, as between the atoms. Most metals' empty p shells aren't projected on, so their neighbours' counts and shares take in part of that weight.", "The remaining notes are on the crystal's structure and ground state.", "Without a U, r²SCAN can turn an insulating sulfide or selenide with moments into a metal, as r²SCAN did GaV₄S₈ in our tests, though most such metals had no gap in HSE06 either.", "r²SCAN can give a metal moments that are too large, or that the real one lacks, and can choose the wrong order."], "caution": "The crystal's structure or ground state is in some doubt; see the notes after the results.", "values": {"filled_shells": {"Co 3d": {"electrons_per_atom": 7.5, "centre_eV": -2.49, "lower_mark_eV": -4.9, "upper_mark_eV": -0.6}, "Mn 3d": {"electrons_per_atom": 5.3, "centre_eV": -3.53, "lower_mark_eV": -5.2, "upper_mark_eV": -1.4}, "S 3p": {"electrons_per_atom": 4.8, "centre_eV": -3.86, "lower_mark_eV": -6.1, "upper_mark_eV": -1.2}}, "states_at_the_fermi_level_per_eV_per_atom": 0.38, "mean_states_per_eV_per_atom_in_ranges_from_the_fermi_level": {"−1.5 to 0 eV": 0.6, "−0.3 to 0 eV": 0.39, "0 to 0.3 eV": 0.35, "0 to 1.5 eV": 0.48}, "shares_at_the_fermi_level_percent": {"S 3p": 41, "Co 3d": 30, "Mn 3d": 24, "the rest": 5}, "states_at_the_fermi_level_per_eV_per_atom_of_its_element": {"Co 3d": 0.81, "Mn 3d": 0.31, "S 3p": 0.27}}, "structure": {"cell": {"a": 12.476, "b": 3.492, "c": 5.97, "beta": 117.71}, "sites": [["Co", "2a", 0, 0, 0], ["Mn", "4i", 0.2637, 0, 0.2789], ["S", "4i", 0.1191, 0, 0.4411], ["S", "4i", 0.3689, 0, 0.0264]], "relaxed_in": "r²SCAN", "starting_structure": "a calculated one from the Alexandria database"}, "ground_state": {"method": "r²SCAN", "program": "our DFT code", "energy_above_hull_meV_per_atom": 89, "magnetic_order": "ferrimagnetic"}, "notes_on_the_results": {"notes": ["Within 1.5 eV of the Fermi level the density of states, per eV and atom and averaged over about 0.1 eV, is highest (0.78) at −0.60 eV. Within 1.5 eV of the Fermi level it is lowest (0.31) at +0.25 eV.", "The remaining notes are on the crystal's structure and ground state.", "Another structure of this formula, one from Alexandria in space group Fd-3m, lies 85 meV per atom below the crystal."]}, "run_times": {"this_property": ["Our DFT code, r²SCAN single point with density of states (7 atoms, 847 k-points, 5,200-point k-mesh for the density of states, spin-polarised): 4.8 min on 16 vCPUs (Intel Xeon)."]}}